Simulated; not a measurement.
{"formula": "Rb2NaIn3Br6", "space_group": "C2/m", "property": "band gap", "method": {"name": "HSE06, without phonons or spin–orbit coupling, but for the values that name the coupling", "program": "dft", "known_error": "In our tests on 31 oxides and halides of Zn, Cd, Ga, In, Ge, Sn or Sb, HSE06's gap was nearly always narrower than the measured one, by 0.55 eV on average."}, "notes": ["HSE06's band edges were sought on its k-mesh, at points where the ground state's bands lie at or near their edges, and where its own levels pointed to a narrower gap. So a place that symmetry doesn't fix is usually taken from those bands, and is only rough.", "Coordinates of k are in the reciprocal axes of the conventional cell."], "values": {"band_gap_eV": 3.23, "gap_type": "indirect", "valence_top_at": "near k = (0.6, 0, 0.01)", "conduction_bottom_at": "zone-boundary point k = (0, 0, 0.5)", "least_direct_gap_eV": 3.33, "least_direct_gap_at": "zone-boundary point k = (0, 0, 0.5)", "band_gap_with_spin_orbit_eV": 3.2}, "structure": {"cell": {"a": 8.132, "b": 13.828, "c": 7.958, "beta": 109.05}, "sites": [["Rb", "4g", 0, 0.3358, 0], ["Na", "2a", 0, 0, 0], ["In", "2d", 0, 0.5, 0.5], ["In", "4h", 0, 0.1703, 0.5], ["Br", "4i", 0.217, 0, 0.7378], ["Br", "8j", 0.2245, 0.1482, 0.2331]], "relaxed_in": "r²SCAN+rVV10", "starting_structure": "a calculated one from the Alexandria database"}, "ground_state": {"method": "r²SCAN+rVV10", "program": "dft", "energy_above_hull_meV_per_atom": 64, "band_gap_eV": 2.73, "magnetic_order": "none"}, "notes_on_the_results": {"notes": ["The gap with spin–orbit coupling is HSE06's, less the 0.03 eV that the coupling takes from the gap in r²SCAN on this structure."]}, "run_times": {"this_property": ["HSE06 single point with band energies (12 atoms, 3×3×3 k-mesh, bands at 7 k-points): 31 s on 16 vCPUs (Intel Xeon).", "r²SCAN single point, 2 runs (12 atoms): 9 s (3×3×3 k-mesh) and 23 s (96 k-points) on 4 vCPUs (Intel Xeon).", "r²SCAN single point with band energies (12 atoms, 3×3×3 k-mesh, bands at 82 k-points): 13 s on 16 vCPUs (Intel Xeon).", "r²SCAN single point with band energies, 2 runs (12 atoms, 3×3×3 k-mesh): 17 s (bands at 15 k-points) and 21 s (bands at 28 k-points) on 4 vCPUs (Intel Xeon).", "r²SCAN+SOC single point with band energies (12 atoms, 3×3×3 k-mesh, with a search for the band edges over many further k-points): 14 s on 16 vCPUs (Intel Xeon).", "Together these used 20 vCPU-minutes.", "Of these, the runs added for a study of the band edges with spin–orbit coupling (methods run: r²SCAN, r²SCAN+SOC) used 12 vCPU-minutes.", "A calculation may also rest on runs that weren't added for it."]}}